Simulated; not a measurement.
{"formula": "InB3O6", "space_group": "Ibam", "property": "Bader charges", "method": {"name": "r²SCAN, with Bader's analysis of the density", "program": "our DFT code", "known_error": "In our tests on over 100 crystals, our DFT code's and VASP's mean charges of an element differed by 0.01 e in the median, and by about 0.3 e at most, in perchlorates, where our DFT code's match a calculation with all the electrons."}, "notes": ["Sites are numbered by element in the order of the structure's list, and are given only where an element's atoms differ by 0.05 e or more.", "A Bader charge is not an oxidation state: in a salt it's usually smaller, and in an alloy it also counts how the atoms share the space.", "Our own script averages the atoms' charges, and gives any maximum of the density on a bond between two like atoms of a non-metal or metalloid to those atoms.", "The remaining notes are on the crystal's structure and ground state.", "The gap in r²SCAN is typically 20 to 30% too narrow, by our tests."], "structure": {"cell": {"a": 5.938, "b": 8.257, "c": 7.543}, "sites": [["In", "4a", 0, 0, 0.25], ["B", "4b", 0.5, 0, 0.25], ["B", "8j", 0.1275, 0.3094, 0], ["O", "8j", 0.0741, 0.1517, 0], ["O", "16k", 0.158, 0.396, 0.1551]], "relaxed_in": "r²SCAN", "starting_structure": "a calculated one from the Alexandria database"}, "values": {"mean_charges_e": {"In": 2.11, "B": 2.44, "O": -1.57}, "charges_of_unlike_sites_e": {"O1": -1.49, "O2": -1.61}, "mean_basin_volumes_Å3": {"In": 11.6, "B": 1.3, "O": 12.8}}, "ground_state": {"method": "r²SCAN", "program": "our DFT code", "energy_above_hull_meV_per_atom": 91, "magnetic_order": "none"}, "run_times": {"this_property": ["Our DFT code, r²SCAN single point with Bader charges (20 atoms, 256 k-points): 28 s on 4 vCPUs (Intel Xeon)."]}}